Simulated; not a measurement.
{"film": "amorphous InGaZnO₄", "defect": "two H in an oxygen vacancy", "method": "Plane-wave PAW DFT in VASP 6.6.1, with the potentials In_d, Ga_d_GW, Zn, O and H, at 450 eV, in a periodic amorphous cell of about 72 metal atoms, made self-consistent at the one k-point (¼, ¼, ¼). Each run begins with a rough one in PBEsol, which in a charged cell gives a BRMIX warning, as it starts from neutral atoms. Every run is a single point at a structure that r²SCAN relaxed in our DFT code, in a cell that a learned potential had quenched. A defect's structure is a minimum from a search about one site. It needn't be the lowest there, nor its charge the stable one. The cell has one defect for about 100 O, and a uniform background cancels any charge. Its O are matched to the perfect film's by the least movement, which also names any vacant site, and a distance from the defect is from the nearest of that site and its H. r²SCAN and LAK are meta-GGAs, and HSE06 is a screened hybrid. A shift is a core electron's binding energy, as XPS sees it, less its element's mean in the perfect cell. An initial-state shift has no hole, and is that of the depth of r²SCAN's 1s level, for the metals too. A shift with the hole comes from the cost in total energy of taking an electron from one atom's O 1s, In 3d, Ga 2p or Zn 2p shell and out of the cell, while the valence electrons relax, without spin, and the atoms and the other core electrons are held. That cost less the 1s level's depth is set against its mean over eight O, or two atoms of that metal, drawn at random from the perfect cell, and the difference is added to the initial-state shift. A defect's cell is aligned with the perfect one on the levels of the half of the atoms that lie furthest from the defect. The atoms described are any hydroxyl's O, the nearest metal to any H on metal and, where electrons are trapped, the nearby metal or pair of metals whose spheres gain most s electrons in r²SCAN. Beside an H, those must also match the metals that hold the electrons in our DFT code. If that leaves no O or no metal, the most changed one is added, which is that within 4 Å whose 1s level the defect moves most, up or down. In, Ga and Zn count as bonded to O within 2.65, 2.35 and 2.5 Å, and to H within 2.45, 2.2 and 2.25, and H to O within 1.3.", "film's_making": "The film is modelled by 8 cubic, periodic and stoichiometric cells of 168 atoms, with no surface and no hydrogen of their own. A learned potential cooled each from a melt, at 10 K/ps from 1,900 to 700 K, at no pressure. r²SCAN relaxed the cells to zero pressure, though a cube keeps a shear stress of about 1 GPa, and aged them: it put a vacancy (neutral, and +2) or a proton at each O, or a hydride beside each metal atom, relaxed, undid that and relaxed again, and kept any form that was over 0.04 eV lower with no O–O or metal–metal bond. A wider search can still find lower ones. A sputtered or ALD film isn't made so, and its structure may differ.", "known_errors": "An initial-state shift can have the wrong sign beside a defect: in our first 450 or so defects, r²SCAN's hole added 0.4 to 1.0 eV at a hydroxyl, and took 0.3 to 1.0 eV from a metal with trapped electrons, 0.2 ± 0.1 from a hydride's metal and 0.1 ± 0.2 from an O beside a vacancy. Beside a charged defect that was alone, with no free carriers, the shifts would be roughly 0.2 eV higher for each positive charge and lower for each negative one, which can be 100% of them, and that isn't added. The few drawn atoms leave the zero of the shifts with a hole unsure by about 0.04 eV, or 8% of a shift of 0.5 eV. In five defects' cells, a cutoff of 600 eV or four k-points moved r²SCAN's shifts by at most 0.01 eV, or 2% of their mean size. Between gases, such shifts were within about 5% of those of PySCF with all electrons, though each metal had only two or three gases. No larger cell was tried, and no second code has repeated a film.", "lab_check": "Against hydroxyls' measured O 1s shifts in eight crystalline hydroxides and oxyhydroxides, r²SCAN's were 14% (0.16 eV) off on average, mostly too small, which passes our bar of 25%. LAK's and HSE06's were 12% off. In amorphous InGaZnO₄, ZnGa₂O₄ and ZnAl₂O₄, seven separations of O 1s from a metal's line, less the same in that metal's own oxide, were 92% (0.23 eV) off in r²SCAN, which misses that bar, though the sources themselves scatter by 0.1 to 0.3 eV. The shifts of metal–metal bonds in GaSe and InSe had the right sign and were 33% too small, but are too few for a test. No shift at a vacancy or a hydride was checked.", "series": "XPS shifts: pairs of H in oxygen vacancies in amorphous InGaZnO₄", "cell": {"name": "cell 3, site 110", "atoms_with_no_defect": "In24 Ga24 Zn24 O96", "side_Å": 12.92, "film's_density_g/cm³": 5.84}, "charge": "+2", "hydrogen_is": "one H on metal and a hydroxyl", "metals_about_the_vacant_site_in_the_perfect_film": "In2Zn", "atoms_within_4_Å_of_the_defect_or_described_below,_by_their_numbers_in_this_cell,_xyz_in_Å": "the vacant site: 0.28 0.16 -0.16; H 167: 0.00 0.00 0.00; H 168: 2.04 -2.50 -0.97; O 117: 2.97 -2.19 -0.70; O 84: 0.64 -2.96 -1.29; In 4: -0.56 -1.27 -1.22; In 6: -0.72 -0.24 1.82; Ga 43: 3.71 -2.99 0.84; O 166: -0.10 2.09 -1.76; In 12: 4.42 -2.78 -2.07; O 142: -1.23 -2.23 0.73; Zn 62: 1.70 2.17 -1.19; In 18: 0.26 -3.74 0.69; O 98: 2.00 -3.26 1.73; Ga 24: 0.52 -4.62 -2.23; O 133: 2.30 -5.15 -2.42; O 136: 3.15 -2.62 -3.85; O 103: 1.54 2.91 0.50; O 77: 0.20 -0.63 -3.17; O 105: 0.08 1.57 2.72; O 157: -2.68 0.27 1.78; O 87: 2.59 0.23 2.12; O 120: -1.62 2.79 0.79; Zn 52: 1.76 -1.36 -4.08; Ga 47: 0.04 3.04 1.59; O 129: 5.47 -2.72 -0.27; O 152: 0.21 -5.47 -0.50; Ga 37: -1.47 3.14 -1.00; O 148: 0.01 -1.37 3.36; O 154: -2.22 -1.69 -2.36; In 10: -0.54 1.44 -3.63; O 164: 4.50 -4.66 0.98; O 127: 3.11 1.63 -2.30; O 110: -0.28 -3.80 -3.87; O 130: 4.24 -1.97 2.31", "about_this_form": ["This form is a minimum in r²SCAN, but not in HSE06. Relaxing it in HSE06 in our DFT code led to another structure, with a move of 0.5 Å. All values here, HSE06's included, are at r²SCAN's structure."], "atoms": [{"line": "O 1s of atom 117", "is": "a hydroxyl's O", "neighbours_(and_how_many_O_each_metal_has)": "Ga at 1.89 Å (5 O), In at 2.09 Å (5 O); H at 1.013 Å", "from_the_defect_Å": 1.01, "in_the_perfect_film": "Ga at 1.83 Å (5 O), In at 2.08 Å (6 O), In at 2.25 Å (6 O)", "moved_from_there_Å": 0.75, "initial-state_shift_in_r²SCAN_eV": 0.5, "of_which_the_change_from_the_perfect_film_eV": 1.0, "shift_with_the_hole_eV": {"r²SCAN": 1.08, "LAK": 1.18, "HSE06": 1.1}}, {"line": "In 3d of atom 4", "is": "the nearest metal to an H on metal", "neighbours": "O at 2.06, 2.08, 2.19 and 2.27 Å; H at 1.85 Å; nearest metal In at 3.13 Å", "from_the_defect_Å": 1.85, "in_the_perfect_film": "O at 2.03, 2.05, 2.08, 2.20 and 2.24 Å; nearest metal In at 3.07 Å", "moved_from_there_Å": 0.08, "initial-state_shift_in_r²SCAN_eV": 0.66, "of_which_the_change_from_the_perfect_film_eV": 0.8, "shift_with_the_hole_eV": {"r²SCAN": 0.52, "LAK": 0.52, "HSE06": 0.55}}], "other_atoms_within_4_Å": {"columns": "the atom (and its neighbours), its distance from the defect in Å, its initial-state shift in r²SCAN, and the change in that from the perfect film, in eV", "rows": ["O 84 (In2Ga) 1.51 0.02 0.66", "In 6 (4 O and 1 H, was 5 O) 1.97 0.29 0.53", "Ga 43 (5 O) 2.51 0.07 0.33", "O 166 (InGaZn, was In2GaZn) 2.54 0.18 0.01", "In 12 (5 O, was 6 O) 2.64 0.21 0.05", "O 142 (In3Ga) 2.65 0.30 0.18", "Zn 62 (3 O, was 4 O) 2.67 0.45 0.87", "In 18 (5 O, was 6 O) 2.73 -0.21 -0.14", "O 98 (In2GaZn) 2.81 0.09 0.12", "Ga 24 (5 O) 2.91 0.05 0.12", "O 133 (Ga2Zn, was InGa2Zn) 3.03 0.19 0.26", "O 136 (InZn3) 3.09 0.20 0.28", "O 103 (InGaZn) 3.09 -0.15 0.35", "O 77 (In3Zn) 3.11 0.49 0.09", "O 105 (In2GaZn) 3.14 0.07 0.13", "O 157 (In2Ga) 3.23 -0.47 0.03", "O 87 (In2Ga) 3.25 0.00 -0.07", "O 120 (InGa2) 3.32 0.09 -0.04", "Zn 52 (4 O) 3.32 0.40 0.08", "Ga 47 (4 O) 3.38 -0.11 0.15", "O 129 (InGa2) 3.51 -0.41 0.17", "O 152 (InGaZn2, was InGa2Zn) 3.52 -0.34 -0.09", "Ga 37 (4 O) 3.55 -0.21 -0.15", "O 148 (In2Zn) 3.62 -0.35 -0.09", "O 154 (In2Ga) 3.65 0.14 0.15", "In 10 (5 O) 3.79 -0.06 -0.13", "O 164 (Ga3) 3.82 0.27 0.22", "O 127 (GaZn2) 3.84 0.47 0.23", "O 110 (InGa2) 3.93 0.15 -0.07", "O 130 (In2Ga2) 3.99 0.57 -0.03"]}, "initial-state_shifts_in_r²SCAN_of_the_cell's_94_O_other_than_a_hydroxyl's": {"mean_change_from_the_perfect_film_of_the_20_within_4_Å_eV": 0.12, "greatest_eV": {"here": 1.07, "at_the_same_sites_in_the_perfect_film": 1.0}, "number_over_+0.8_eV": {"here": 5, "at_the_same_sites_in_the_perfect_film": 2}}, "rough_addition_to_the_shifts_beside_the_defect_if_it_were_alone,_with_no_background_or_free_carriers,_as_a_point_charge_in_the_film's_calculated_static_permittivity_eV": 0.4, "mean_seconds_for_one_hole_on_16_vCPUs,_with_the_last_two_starting_from_r²SCAN's_orbitals": {"the start in PBEsol": 197, "r²SCAN": 362, "LAK": 380, "HSE06": 2064}, "run_times": ["r²SCAN ground state, with core levels and field gradients, in VASP, 2 runs (168 to 169 atoms): 440 to 673 s each on 16 vCPUs (AMD EPYC).", "single points with a core hole in r²SCAN, then LAK, then HSE06, in VASP, 2 runs (169 atoms): 2,992 to 3,016 s each on 16 vCPUs (Intel Xeon).", "LAK ground state, with core levels and field gradients, in VASP (169 atoms): 1,095 s on 16 vCPUs (Intel Xeon).", "HSE06 ground state, with core levels and field gradients, in VASP (169 atoms): 3,136 s on 16 vCPUs (Intel Xeon)."]}